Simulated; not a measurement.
{"reaction": "GeH3(vinyl) → GeH4 + C2H2", "what": "β-Hydride elimination from vinyl in vinylgermane, in the gas", "ligands": {"vinyl": "vinyl"}, "about": "Each species is calculated as one uncharged molecule in vacuum, in its lowest form found, whatever its form in a real solid, liquid or vapour. Molecules are chosen to fill series, and some have never been made.", "series": ["β-Hydride elimination from vinyl in MH3(vinyl), in the gas", "β-Hydride elimination from X in GeH3X, in the gas", "β-Hydride elimination from vinyl in Ge(vinyl)Z3, in the gas"], "method": {"program": "The DFT code, in Gaussian basis sets, with all electrons and scalar relativity (X2C).", "structures": "Shapes, conformers and spins were searched with the learned potential OrbMol-v2. The lowest few of each spin were then relaxed in PBE0-D3(BJ), which also gave the harmonic vibrations. That used x2c-TZVPPall on C and H, and the energies' basis on other atoms.", "energies": "Single points on those structures, each with a search for lower electronic states, in x2c-TZVPPall (quadruple zeta from K on) with added diffuse functions, and with no counterpoise correction. Open shells are unrestricted, and so is a singlet where that lowers it. Each species has the spin that is lowest in ωB97M-V, which is the main method. ωB97M(2) is a double hybrid.", "CCSD(T)": "On restricted Hartree–Fock orbitals, in x2c-TZVPPall, plus MP2's change on going to x2c-QZVPPall with added diffuse functions. Hf to Hg instead have cc-pwCVTZ-PP and cc-pwCVQZ-PP, with core potentials. The valence is correlated, with any shells just under it, and the rest is frozen. It isn't extrapolated to a complete basis.", "thermal_terms": "An ideal gas at 1 bar, of rigid rotors with PBE0-D3(BJ)'s unscaled harmonic vibrations. The entropy of modes under about 100 cm⁻¹ is damped by Grimme's formula. Only one conformer counts, so entropies and free energies of floppy molecules are rough. All the methods share these terms, and the spin–orbit shift.", "charges_and_bond_orders": "Intrinsic charges and spin populations come from the DFT code's own form of intrinsic atomic orbitals, and bond orders are Wiberg–Mayer indices in similar orbitals.", "spin_orbit_coupling": "Only degenerate radicals' first-order lowering is counted, from their PBE0 orbitals, or for a free atom from the DFT code's built-in PBE atom."}, "check_against_measurements": "This kind of step is unchecked, as the check had no such case. On 16 measured enthalpies of reductive elimination (of H2, CH4, SiH4 or a halogen, mostly from groups 13 and 14), ωB97M-V is off by a mean of 11 kJ/mol (3.7%), and passes the marks that were set beforehand.", "check_of_the_search": "Of 139 random reactions that were searched again, with 2.5 times the effort and other random starts, 0 of 263 species and 2 of 32 saddles came out over 4 kJ/mol lower. The largest fall in a barrier was 41 kJ/mol (13%). The reaction enthalpies moved by a mean of 0.1 kJ/mol (0.04%). That leaves out 1 whose repeat hadn't ended.", "products_less_reactants": {"enthalpy_at_298_K_kJ_per_mol": {"ωB97M-V": 158.2, "PBE0-D3(BJ)": 178.0, "r²SCAN-D4": 168.0, "ωB97M(2)": 155.2, "CCSD(T)": 154.0}, "agreement": "The 5 values agree on its sign. They span 24 kJ/mol, or 15% of ωB97M-V's.", "its_parts_kJ_per_mol": {"ωB97M-V electronic energy": 175.5, "spin–orbit shift": 0.0, "PBE0-D3(BJ) zero-point energy": -22.1, "heating to 298 K": 4.8}, "PBE0-D3(BJ)_entropy_at_298_K_J_per_mol_K": 118, "ωB97M-V_Gibbs_energy_at_1_bar_kJ_per_mol": {"298 K": 123, "500 K": 99, "700 K": 74}, "D3(BJ)_dispersion's_part_of_PBE0's_value_kJ_per_mol": 6.4}, "barrier": {"path": "One step, in the reactant's spin, in which a hydrogen moves from the ligand's β carbon to the centre, through a four-membered ring. No other mechanism was searched, and one may be faster.", "search": "It's the lowest found in 32 tries with the learned potential OrbMol-v2, refined in PBE0-D3(BJ). It was followed downhill to both sides in PBE0-D3(BJ) too.", "check_against_measurements": "This reaction counts as unchecked, as the check had too few cases like it. A check on 9 measured activation energies (of β-hydride elimination from alkyls of B, Al and Ga, and of the decay of SiH4, Si2H6 and GeH4) missed its marks, as only 5 gave a saddle in PBE0. With ωB97M-V added for such saddles, 9 of the same cases give one, and ωB97M-V is off by a mean of 10 kJ/mol (6.3%), and most on Si2H6, whose saddle lies under its products. Its changes between like molecules are 83% off, and too few are clear for a verdict.", "from_the_separate_reactants_to_the_saddle_without_tunnelling": {"enthalpy_at_298_K_kJ_per_mol": {"ωB97M-V": 379.0, "PBE0-D3(BJ)": 373.8, "r²SCAN-D4": 362.4, "ωB97M(2)": 388.8, "CCSD(T)": 390.6}, "agreement": "The 5 values agree on its sign. They span 28 kJ/mol, or 7% of ωB97M-V's.", "its_parts_kJ_per_mol": {"ωB97M-V electronic energy": 398.3, "spin–orbit shift": 0.0, "PBE0-D3(BJ) zero-point energy": -19.8, "heating to 298 K": 0.6}, "PBE0-D3(BJ)_entropy_at_298_K_J_per_mol_K": 11, "ωB97M-V_Gibbs_energy_at_1_bar_kJ_per_mol": {"298 K": 376, "500 K": 373, "700 K": 371}, "D3(BJ)_dispersion's_part_of_PBE0's_value_kJ_per_mol": -0.1}, "saddle_in_PBE0-D3(BJ)": {"imaginary_wavenumber_cm⁻¹": 675, "breaking": [{"bond": "C–H", "length_Å": 1.276, "order": 0.55}, {"bond": "Ge–C", "length_Å": 2.964, "order": 0.19}], "forming": [{"bond": "Ge–H", "length_Å": 1.716, "order": 0.37}], "moving_hydrogen's_intrinsic_charge_e": 0.1, "centre's_intrinsic_charge_e": 0.53, "atoms_Å": "Ge 0.000 0.000 0.000; H 0.689 1.094 0.791; H -0.665 0.459 -1.285; H 0.858 -1.248 -0.286; C -2.111 -0.002 1.184; C -2.167 1.210 1.619; H -2.709 -0.808 0.774; H -0.975 -0.572 1.291; H -3.129 1.683 1.805"}}, "rates": {"method": "Transition-state theory for this one path, with no tunnelling or recrossing. It's capped where the step or its reverse would outrun the collisions of hard spheres 5 Å across. It's the forward rate alone, in the high-pressure limit, so a small molecule at a reactor's pressure can be far slower, and a surface far faster. The rates aren't checked against measurements, and an error of 10 kJ/mol changes one 8-fold at 300 °C. The methods share their entropies, whose error can be tenfold too, and isn't in the spread.", "200 °C": {"log10_of_the_rate_per_s": {"ωB97M-V": -28.3, "PBE0-D3(BJ)": -27.7, "r²SCAN-D4": -26.4, "ωB97M(2)": -29.3, "CCSD(T)": -29.5}, "spread_across_methods_in_powers_of_ten": 3.1, "in_ωB97M-V": {"set_by": "the saddle", "ΔH_kJ_per_mol": 379, "log10_of_the_prefactor_of_exp(−ΔH/RT)_per_s": 13.6}}, "300 °C": {"log10_of_the_rate_per_s": {"ωB97M-V": -20.9, "PBE0-D3(BJ)": -20.4, "r²SCAN-D4": -19.3, "ωB97M(2)": -21.8, "CCSD(T)": -21.9}, "spread_across_methods_in_powers_of_ten": 2.6, "in_ωB97M-V": {"set_by": "the saddle", "ΔH_kJ_per_mol": 380, "log10_of_the_prefactor_of_exp(−ΔH/RT)_per_s": 13.7}}, "400 °C": {"log10_of_the_rate_per_s": {"ωB97M-V": -15.7, "PBE0-D3(BJ)": -15.2, "r²SCAN-D4": -14.4, "ωB97M(2)": -16.4, "CCSD(T)": -16.5}, "spread_across_methods_in_powers_of_ten": 2.2, "in_ωB97M-V": {"set_by": "the saddle", "ΔH_kJ_per_mol": 380, "log10_of_the_prefactor_of_exp(−ΔH/RT)_per_s": 13.8}}}, "species": [{"species": "GeH3(vinyl)", "name": "vinylgermane", "formula": "C2H6Ge", "spin": "singlet", "starts_relaxed": {"by the learned potential": 24, "by DFT, until clearly higher": 1}, "in_PBE0-D3(BJ)": {"bonds_to_the_centre": [{"ligand": "H", "count": 3, "distances_Å": {"Ge–H": 1.528}, "bond_order": 0.97, "relaxed_force_constant_N_per_m": 268, "ligand's_intrinsic_charge_e": -0.09}, {"ligand": "vinyl", "count": 1, "distances_Å": {"Ge–C": 1.931}, "bond_order": 0.94, "relaxed_force_constant_N_per_m": 277, "ligand's_intrinsic_charge_e": -0.22}], "angles_degrees": {"C–Ge–H": [109, 111], "H–Ge–H": [108, 109, 110]}, "centre's_charge_e": {"intrinsic": 0.5, "Bader": 1.45}, "dipole_moment_D": 0.58, "highest_filled_level_eV": -7.93, "orbital_gap_eV": 7.56, "zero_point_energy_kJ_per_mol": 171.3, "entropy_at_298_K_J_per_mol_K": 299, "strongest_harmonic_infrared_bands_[cm⁻¹,km/mol]": [[657, 72], [837, 153], [993, 36], [2140, 224], [2151, 118]], "atoms_Å": "Ge 0.000 0.000 0.000; H 1.119 -0.600 0.851; H 0.343 1.449 -0.351; H -0.125 -0.787 -1.306; C -1.721 -0.591 2.227; C -1.647 -0.083 1.003; H -2.657 -0.630 2.777; H -0.849 -0.990 2.735; H -2.550 0.305 0.538"}}, {"species": "GeH4", "name": "germane", "formula": "H4Ge", "spin": "singlet", "starts_relaxed": {"by the learned potential": 16, "by DFT, until clearly higher": 3}, "in_PBE0-D3(BJ)": {"bonds_to_the_centre": [{"ligand": "H", "count": 4, "distances_Å": {"Ge–H": 1.525}, "bond_order": 0.98, "relaxed_force_constant_N_per_m": 272, "ligand's_intrinsic_charge_e": -0.08}], "angles_degrees": {"H–Ge–H": [109, 110]}, "centre's_charge_e": {"intrinsic": 0.33, "Bader": 1.37}, "dipole_moment_D": 0.0, "highest_filled_level_eV": -9.63, "orbital_gap_eV": 9.37, "zero_point_energy_kJ_per_mol": 77.8, "entropy_at_298_K_J_per_mol_K": 217, "strongest_harmonic_infrared_bands_[cm⁻¹,km/mol]": [[822, 287], [2170, 375]], "atoms_Å": "Ge 0.000 0.000 0.000; H 1.116 -0.824 -0.632; H 0.448 1.453 0.119; H -0.317 -0.553 1.386; H -1.247 -0.076 -0.874"}}, {"species": "C2H2", "name": "acetylene", "formula": "C2H2", "smiles": "C#C", "spin": "singlet"}], "run_times": ["search over shapes, conformers and spins, with the learned potential OrbMol-v2, 3 runs (4 to 9 atoms): 14 to 41 s each on 4 vCPUs (AMD EPYC).", "PBE0-D3(BJ) relaxations and vibrations, in the DFT code, 3 runs (4 to 9 atoms): 8 to 97 s each on 4 vCPUs (AMD EPYC).", "single points in four functionals, with PBE0's charges and bond orders, in the DFT code, 4 runs (4 to 9 atoms): 11 to 64 s each on 4 vCPUs (AMD EPYC).", "CCSD(T) in a triple-zeta basis, and MP2 in a quadruple-zeta one, in the DFT code, 2 runs (9 atoms): 15 to 24 s each on 8 vCPUs (AMD EPYC).", "CCSD(T) in a triple-zeta basis, and MP2 in a quadruple-zeta one, in the DFT code, 2 runs (4 to 5 atoms): 5 to 8 s each on 4 vCPUs (AMD EPYC).", "search for the saddle point, with the learned potential OrbMol-v2 (9 atoms): 137 s on 4 vCPUs (AMD EPYC).", "PBE0-D3(BJ) saddle search and vibrations, in the DFT code (9 atoms): 219 s on 4 vCPUs (AMD EPYC)."]}